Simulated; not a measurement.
{"material": "amorphous SiO₂/largely crystalline HfO₂ with an oxide layer of 50% Al and 50% Ga", "family": "dipole layers between amorphous silica and largely crystalline hafnia", "design": {"dopant": "Ga", "codopant": "Al", "share": 50}, "added_cations_1e14_per_cm2": {"Al": 3.63, "Ga": 3.63}, "method": "Learned potentials made this structure. NEP89 quenched the two films, and PET-MAD relaxed them, and then, with every mass set to 25 u, melted the middle of the stack at 5000 K, held it at 3200 K for 4.5 ps, cooled it to 1400 K in 9 ps and then to 100 K, and relaxed it. r²SCAN at 500 eV (PAW, Γ point, dipole correction) then relaxed it for up to 12 steps, towards 0.12 eV/Å. Atoms tagged 0 stayed where the potentials put them, and those tagged 2 moved as one body. The undoped stacks' and crystalline oxides' values were calculated beforehand in the DFT code, with the same PAW files. A threshold shift is the vacuum step of a blank, which is the same stack with a layer of HfO₂, less this stack's.", "check_against_measurements": "This method missed its check: for six elements, differences between mean shifts were 0.32 V off, where 0.25 was allowed and predicting no change gives 0.44. That supports a large change's direction, and not its size. The other quantities are unchecked. Measured with Al alone, in other stacks: +40 mV for each 10¹⁴/cm² (Suarez-Segovia et al., IEEE Electron Device Letters), and +0.12 V for 0.56 nm of its oxide (Zheng et al., IEEE Transactions on Electron Devices, 2022). No measured shift was compared for Ga.", "limits": "There is no silicon channel, gate metal or fixed charge, and the layer was put at the interface by hand. The potentials have no explicit long-range electrostatics. PET-MAD's energies favour large dipoles more than r²SCAN's do, so it probably exaggerates differences between layers. The slab's free faces can set its gap. The melt's height is fixed by an assumed volume for each oxide, which the added thickness mostly repeats.", "note": "This is one small glass. Its step scatters from glass to glass by 0.6 to 1.2 V, depending on the layer, so only the mean of many is a prediction. A state's shares are as the DFT code divides it among the atoms, and another division would give other shares.", "zero_of_the_shifts": "The blank only adds HfO₂ to HfO₂, which should shift nothing, yet its vacuum step lies 0.26 ± 0.05 V from that of the stack with no layer, for an unknown cause. So the zero of these shifts is unsure by about that much, and those from the blank were mostly more negative than the measured ones.", "threshold_shift_of_all_cells_V": {"mean": 0.173, "standard_error": 0.076, "cells": 128, "mean_from_the_stack_with_no_layer": 0.437}, "r2SCAN": {"vacuum_step_hafnia_less_silica_eV": 1.142, "slab_gap_eV": 2.679, "highest_filled_state_shares": {"O": 0.96, "Si": 0.0, "Hf": 0.04, "Al": 0.0, "Ga": 0.0}, "lowest_empty_state_shares": {"O": 0.53, "Si": 0.08, "Hf": 0.31, "Al": 0.04, "Ga": 0.05}, "threshold_shift_V": -2.418, "largest_force_left_eV_per_angstrom": 0.098, "dopants": {"Al": {"effective_coordination_number": 3.75, "oxygen_bond_angstrom": 1.789, "share_of_its_oxygens_on_Si": 0.42, "share_of_its_oxygens_on_Hf": 0.5}, "Ga": {"effective_coordination_number": 3.87, "oxygen_bond_angstrom": 1.863, "share_of_its_oxygens_on_Si": 0.29, "share_of_its_oxygens_on_Hf": 0.82}}, "Si_O_Si_bridges": 40, "oxygens_on_one_Si": 16, "O_O_bonds": 0}, "structure_from_the_learned_potentials": {"cell_angstrom": [10.5, 10.5, 29.0], "elements": "O O O O O O Si O Si Si Si O O O O O Si Si Si O O O O O O Si Si Si O O O Si O O O O Si O O O O Si O O O O Si Si O O Si Si O O Si O O O O O Si Si Si Si O O O Si O O O Si O O Hf O O Hf Hf Hf O O O Hf O O O O Hf O O O Hf O O Hf O O O O Hf O Hf O O Hf O O O O O O Hf Hf Hf O Hf Hf O O O Hf Hf O Hf O O O Hf O Hf O O O O O O O O Hf Hf O O Hf O O O Al O Al Ga O O Ga O Al O O Ga Ga O O Al O", "tags": "01000110010010111010110110011101111010000110111101110000110000011010101022221112112112212212212122211122122221112211111112221112121121212122221111111111111111111111", "positions_angstrom": [[2.609, 7.785, 8.45], [7.159, 1.867, 11.39], [5.663, 5.964, 8.667], [4.306, 8.141, 6.502], [8.296, 1.01, 6.339], [8.344, 7.335, 12.509], [7.916, 0.392, 11.259], [8.242, 5.737, 7.662], [5.286, 4.387, 8.601], [8.199, 4.751, 16.729], [10.488, 8.053, 6.616], [6.395, 3.799, 7.592], [1.808, 3.761, 13.062], [2.153, 3.563, 5.882], [5.486, 3.678, 10.056], [1.152, 9.804, 9.712], [1.682, 4.841, 11.919], [8.825, 5.439, 6.176], [1.281, 8.254, 9.235], [3.838, 4.085, 7.939], [9.247, 8.784, 14.786], [3.332, 8.626, 12.381], [0.274, 1.742, 6.172], [4.881, 1.127, 10.393], [7.951, 10.049, 12.641], [6.728, 1.001, 6.669], [0.624, 3.317, 6.416], [8.621, 10.112, 14.098], [7.6, 6.888, 10.022], [9.48, 0.544, 10.866], [6.477, 1.127, 8.297], [5.768, 0.197, 9.403], [0.06, 5.329, 12.255], [6.989, 10.026, 10.251], [4.85, 2.833, 12.436], [6.797, 8.0, 7.686], [0.692, 3.448, 9.562], [1.538, 8.068, 6.098], [9.853, 0.628, 8.366], [2.889, 5.972, 6.427], [6.051, 10.086, 6.245], [2.026, 7.741, 12.078], [1.063, 1.905, 9.881], [4.785, 4.361, 5.522], [7.575, 0.431, 15.023], [1.77, 4.409, 10.368], [5.161, 3.291, 13.953], [0.148, 0.574, 9.742], [9.567, 6.902, 5.878], [9.76, 3.744, 10.304], [7.338, 6.492, 11.59], [9.298, 4.245, 11.768], [9.976, 4.324, 5.846], [4.895, 9.647, 8.567], [7.15, 6.618, 8.479], [6.222, 2.207, 5.685], [2.699, 6.151, 12.337], [1.372, 7.457, 10.636], [7.487, 4.775, 5.413], [0.604, 3.731, 7.97], [3.409, 4.463, 6.405], [5.507, 8.925, 7.248], [6.265, 3.812, 5.971], [5.619, 2.415, 11.067], [0.887, 8.143, 13.1], [0.049, 7.833, 8.268], [9.384, 3.178, 12.985], [2.859, 7.511, 6.867], [7.856, 4.923, 11.728], [9.984, 9.557, 6.267], [7.088, 0.272, 17.63], [9.77, 0.587, 6.759], [8.873, 3.593, 21.573], [1.88, 8.844, 21.58], [7.123, 10.258, 22.058], [3.623, 1.198, 23.587], [4.852, 10.373, 14.563], [8.561, 2.395, 14.649], [0.627, 0.27, 15.757], [5.375, 2.345, 23.161], [4.43, 8.698, 17.364], [8.429, 6.33, 17.035], [3.628, 8.889, 23.538], [10.048, 7.6, 16.667], [7.177, 4.818, 19.879], [1.876, 6.122, 21.77], [7.126, 6.448, 23.582], [10.322, 6.391, 14.97], [7.124, 5.007, 22.057], [1.875, 3.594, 21.576], [10.196, 2.081, 19.277], [5.378, 3.591, 21.574], [3.624, 10.257, 22.062], [5.982, 7.074, 18.858], [8.874, 8.842, 21.576], [8.801, 3.612, 19.594], [0.126, 6.448, 23.585], [5.373, 0.87, 21.773], [7.125, 1.199, 23.583], [4.14, 7.561, 14.608], [0.559, 2.704, 17.614], [9.372, 3.998, 17.603], [8.874, 2.345, 23.158], [3.626, 3.64, 23.532], [2.023, 4.942, 15.466], [1.877, 7.593, 23.162], [1.875, 0.872, 21.772], [0.124, 1.2, 23.585], [3.627, 6.446, 23.583], [4.175, 10.304, 19.71], [0.034, 4.896, 19.98], [3.729, 5.336, 19.84], [0.125, 10.259, 22.061], [3.625, 5.007, 22.057], [1.772, 5.612, 19.301], [0.547, 6.94, 18.213], [5.707, 1.086, 19.01], [5.446, 4.757, 18.828], [0.068, 9.924, 19.69], [8.638, 4.369, 15.214], [7.61, 2.059, 19.301], [5.376, 7.594, 23.158], [1.875, 2.345, 23.16], [0.124, 8.89, 23.536], [4.494, 8.39, 19.43], [2.631, 7.724, 19.27], [9.848, 0.688, 14.107], [8.875, 0.869, 21.77], [0.464, 4.445, 14.505], [5.373, 8.842, 21.574], [6.042, 10.023, 16.176], [7.096, 10.182, 19.96], [5.376, 6.119, 21.768], [8.78, 8.739, 17.838], [7.122, 8.891, 23.533], [2.39, 10.35, 14.73], [7.125, 3.642, 23.535], [4.404, 5.667, 16.87], [0.122, 3.641, 23.532], [0.125, 5.009, 22.058], [8.876, 7.594, 23.162], [8.876, 6.121, 21.771], [6.737, 4.366, 17.182], [8.809, 0.315, 18.909], [9.735, 0.906, 17.046], [0.07, 2.747, 15.476], [5.807, 6.584, 12.119], [3.61, 9.266, 14.021], [4.961, 2.904, 18.841], [3.66, 4.575, 15.714], [7.328, 7.644, 17.822], [1.859, 4.12, 18.039], [6.459, 7.978, 16.134], [1.125, 8.724, 18.883], [4.69, 4.903, 14.136], [4.471, 6.439, 13.203], [4.776, 0.825, 17.071], [0.884, 9.13, 16.889], [9.784, 7.412, 13.527], [3.535, 1.086, 15.77], [1.948, 1.432, 16.754], [6.643, 2.879, 14.325], [4.779, 7.316, 16.325], [4.062, 2.84, 15.141]]}, "structure_after_r2SCAN": {"cell_angstrom": [10.5, 10.5, 29.0], "elements": "O O O O O O Si O Si Si Si O O O O O Si Si Si O O O O O O Si Si Si O O O Si O O O O Si O O O O Si O O O O Si Si O O Si Si O O Si O O O O O Si Si Si Si O O O Si O O O Si O O Hf O O Hf Hf Hf O O O Hf O O O O Hf O O O Hf O O Hf O O O O Hf O Hf O O Hf O O O O O O Hf Hf Hf O Hf Hf O O O Hf Hf O Hf O O O Hf O Hf O O O O O O O O Hf Hf O O Hf O O O Al O Al Ga O O Ga O Al O O Ga Ga O O Al O", "tags": "01000110010010111010110110011101111010000110111101110000110000011010101022221112112112212212212122211122122221112211111112221112121121212122221111111111111111111111", "positions_angstrom": [[2.609, 7.785, 8.45], [7.186, 1.863, 11.336], [5.663, 5.964, 8.667], [4.306, 8.141, 6.502], [8.296, 1.01, 6.339], [8.354, 7.326, 12.491], [7.933, 0.384, 11.248], [8.242, 5.737, 7.662], [5.286, 4.387, 8.601], [8.286, 4.746, 16.649], [10.488, 8.053, 6.616], [6.395, 3.799, 7.592], [1.823, 3.73, 12.972], [2.153, 3.563, 5.882], [5.488, 3.668, 10.042], [1.167, 9.803, 9.683], [1.7, 4.843, 11.873], [8.825, 5.439, 6.176], [1.282, 8.247, 9.242], [3.838, 4.085, 7.939], [9.297, 8.807, 14.752], [3.351, 8.627, 12.318], [0.274, 1.742, 6.172], [4.893, 1.124, 10.391], [7.972, 10.041, 12.618], [6.728, 1.001, 6.669], [0.624, 3.317, 6.416], [8.672, 10.133, 14.066], [7.62, 6.89, 10.003], [9.499, 0.528, 10.849], [6.477, 1.127, 8.297], [5.778, 0.192, 9.41], [0.078, 5.326, 12.193], [7.007, 10.016, 10.232], [4.902, 2.831, 12.434], [6.797, 8.0, 7.686], [0.707, 3.443, 9.56], [1.538, 8.068, 6.098], [9.853, 0.628, 8.366], [2.889, 5.972, 6.427], [6.051, 10.086, 6.245], [2.047, 7.736, 12.061], [1.088, 1.898, 9.859], [4.785, 4.361, 5.522], [7.629, 0.456, 14.977], [1.792, 4.424, 10.312], [5.231, 3.301, 13.952], [0.165, 0.573, 9.738], [9.567, 6.902, 5.878], [9.77, 3.73, 10.27], [7.355, 6.479, 11.575], [9.322, 4.233, 11.744], [9.976, 4.324, 5.846], [4.895, 9.647, 8.567], [7.15, 6.618, 8.479], [6.222, 2.207, 5.685], [2.716, 6.148, 12.302], [1.376, 7.44, 10.62], [7.487, 4.775, 5.413], [0.604, 3.731, 7.97], [3.409, 4.463, 6.405], [5.507, 8.925, 7.248], [6.265, 3.812, 5.971], [5.642, 2.41, 11.066], [0.887, 8.151, 13.046], [0.049, 7.833, 8.268], [9.413, 3.155, 12.933], [2.859, 7.511, 6.867], [7.88, 4.916, 11.68], [9.984, 9.557, 6.267], [7.161, 0.16, 17.548], [9.77, 0.587, 6.759], [8.987, 3.49, 21.461], [1.994, 8.741, 21.468], [7.237, 10.155, 21.946], [3.737, 1.095, 23.475], [4.939, 10.369, 14.465], [8.644, 2.387, 14.644], [0.702, 0.204, 15.688], [5.489, 2.242, 23.049], [4.587, 8.686, 17.27], [8.573, 6.3, 17.009], [3.742, 8.786, 23.426], [10.192, 7.577, 16.659], [7.299, 4.738, 19.759], [1.99, 6.019, 21.658], [7.24, 6.346, 23.47], [10.385, 6.403, 14.918], [7.238, 4.905, 21.945], [1.989, 3.492, 21.464], [10.302, 2.0, 19.162], [5.492, 3.488, 21.462], [3.738, 10.154, 21.949], [6.112, 7.018, 18.751], [8.988, 8.739, 21.464], [8.906, 3.524, 19.503], [0.24, 6.346, 23.472], [5.487, 0.768, 21.66], [7.239, 1.096, 23.471], [4.216, 7.565, 14.543], [0.661, 2.676, 17.535], [9.428, 3.921, 17.496], [8.988, 2.243, 23.046], [3.74, 3.537, 23.42], [2.096, 5.0, 15.32], [1.991, 7.49, 23.05], [1.989, 0.769, 21.66], [0.238, 1.097, 23.473], [3.741, 6.344, 23.471], [4.276, 10.234, 19.618], [0.171, 4.774, 19.843], [3.842, 5.233, 19.741], [0.239, 10.156, 21.949], [3.739, 4.905, 21.944], [1.906, 5.526, 19.209], [0.669, 6.907, 18.203], [5.802, 1.032, 18.929], [5.563, 4.704, 18.739], [0.192, 9.87, 19.608], [8.733, 4.389, 15.127], [7.715, 1.967, 19.194], [5.49, 7.491, 23.046], [1.989, 2.242, 23.048], [0.238, 8.787, 23.424], [4.663, 8.337, 19.369], [2.813, 7.638, 19.174], [9.907, 0.693, 14.035], [8.989, 0.766, 21.658], [0.511, 4.458, 14.444], [5.487, 8.74, 21.461], [6.089, 9.967, 16.111], [7.187, 10.081, 19.847], [5.49, 6.017, 21.656], [8.909, 8.713, 17.769], [7.236, 8.788, 23.421], [2.47, 10.33, 14.646], [7.239, 3.539, 23.422], [4.467, 5.658, 16.817], [0.236, 3.538, 23.419], [0.239, 4.906, 21.946], [8.99, 7.491, 23.049], [8.99, 6.018, 21.658], [6.807, 4.373, 17.043], [8.908, 0.237, 18.826], [9.799, 0.879, 16.928], [0.166, 2.762, 15.404], [5.814, 6.562, 12.063], [3.696, 9.262, 13.949], [5.087, 2.855, 18.71], [3.678, 4.545, 15.725], [7.447, 7.626, 17.724], [2.001, 4.105, 17.84], [6.581, 7.913, 16.026], [1.292, 8.647, 18.931], [4.742, 4.897, 14.11], [4.506, 6.41, 13.184], [4.849, 0.8, 16.993], [1.013, 9.094, 16.821], [9.79, 7.424, 13.521], [3.608, 1.054, 15.699], [2.018, 1.388, 16.672], [6.722, 2.899, 14.288], [4.899, 7.279, 16.259], [4.124, 2.833, 15.121]]}, "run_times": ["melt and quench of 2 cells with the learned potential PET-MAD, 64 runs (164 atoms): 2,013 to 5,082 s each on 4 vCPUs (AMD EPYC, Intel Xeon).", "r²SCAN relaxation, 128 runs (164 atoms): 107 to 628 s each on 16 vCPUs (AMD EPYC, Intel Xeon).", "HSE06 single point, 4 runs (164 atoms): 346 to 918 s each on 16 vCPUs (AMD EPYC, Intel Xeon)."]}